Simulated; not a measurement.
{"formula": "Zr5NiSb3", "space_group": "P6_3/mcm", "property": "Mössbauer parameters", "of": {"nucleus": "121Sb"}, "method": {"name": "r²SCAN", "program": "dft", "known_error": "In our tests its isomer shifts missed 16 measured ones by 0.5 mm/s on average, and its quadrupole couplings missed 83 measured ones of various elements, three of them Sb's, by 10% in the median."}, "notes": ["The parameters are for atoms at rest. Velocities are for the γ ray of 37.13 keV. The coupling is eQVzz, for the ground level's tabulated quadrupole moment Q of −543 mb (Stone, IAEA, INDC(NDS)-0833, 2021).", "The isomer shift is against InSb, from the density at the nucleus by a straight line that is fitted to the measured shifts of 16 sites. In our tests that line put InSb itself at +0.47 mm/s, and not at zero. How well it ranks similar crystals hasn't been tested.", "Spin–orbit coupling is left out, which can move the gradients at and beside Sb. In our tests it moved some heavy elements' by next to nothing, and Bi's in Bi₂Se₃ by over half.", "Where the asymmetry is near 1, the signs and Vzz's axis say little."], "values": {"sites": {"Sb": {"isomer_shift_mm_per_s": 1.88, "quadrupole_coupling_mm_per_s": -2.58, "Vzz_1e21_V_per_m2": 5.87, "asymmetry": 0.88, "Vzz_axis": "along c"}}}, "structure": {"cell": {"a": 8.613, "c": 5.785}, "sites": [["Zr", "4d", "1/3", "2/3", 0], ["Zr", "6g", 0.2553, 0, 0.25], ["Ni", "2b", 0, 0, 0], ["Sb", "6g", 0.6115, 0, 0.25]], "relaxed_in": "r²SCAN", "starting_structure": "a calculated one from the Materials Project"}, "ground_state": {"method": "r²SCAN", "program": "dft", "energy_above_hull_meV_per_atom": 0, "magnetic_order": "none"}, "notes_on_the_results": {"notes": ["By Löwdin's projections, Sb's valence shell holds 1.48 s and 3.70 p electrons, of which the p orbital along the axis of Vzz holds 1.20 electrons, and the two across it 1.25 each on average. These counts move charge from anions to cations, so they compare only between sites with like neighbours, and to about 0.03 electron. In our tests an imbalance of under 0.2 electron followed the gradient poorly. In a few test crystals an s electron was worth about −19 mm/s of shift, and a p electron +1."]}, "run_times": {"this_property": ["r²SCAN single point with electric field gradients, 2 runs (18 atoms): 14 s (324 k-points) and 19 s (704 k-points) on 16 vCPUs (AMD EPYC).", "r²SCAN single point (18 atoms, 324 k-points): 23 s on 16 vCPUs (AMD EPYC).", "Together these used 15 vCPU-minutes."]}}